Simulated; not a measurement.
{"formula": "Ga5I4Br", "space_group": "I4", "property": "effective masses", "method": {"name": "r²SCAN+rVV10 without spin–orbit coupling or phonons, as the bare bands' conductivity masses, averaged over each edge's carriers at 300 K", "program": "The DFT code and BoltzTraP2 26.3.1", "known_error": "In our tests against HSE06 with spin–orbit coupling, r²SCAN's mean masses were 8% off for the electrons of 12 semiconductors and 13% off for the holes of nine, which were mostly too light."}, "notes": ["A carrier's mass is the harmonic mean over directions.", "The distance to the next band is the least at one k-point, among the states within 0.1 eV of the edge.", "Spin–orbit coupling on its heavy atoms can change the masses markedly.", "Coordinates of k are in the reciprocal axes of the conventional cell.", "The remaining notes are on the crystal's structure and ground state.", "The gap of a halide in r²SCAN+rVV10 is typically 25 to 35% too narrow, by our tests."], "structure": {"cell": {"a": 10.177, "c": 6.463}, "sites": [["Ga", "2a", 0, 0, 0], ["Ga", "8c", 0.0969, 0.2901, 0.4937], ["I", "8c", 0.0933, 0.3039, 0.9975], ["Br", "2a", 0, 0, 0.4549]], "relaxed_in": "r²SCAN+rVV10", "starting_structure": "a calculated one from the Alexandria database"}, "values": {"electron_mass_mₑ": 0.32, "electron_masses_by_direction_mₑ": {"in the ab plane": 0.32, "along c": 0.33}, "electron_density_of_states_mass_mₑ": 0.77, "effective_density_of_conduction_states_at_300_K_per_cm3": 1.7e+19, "conduction_bottom_at": "zone-boundary point k = (0.5, 0, 0.5)", "distance_to_the_next_conduction_band_eV": 0.57, "hole_mass_mₑ": 0.27, "hole_masses_by_direction_mₑ": {"in the ab plane": 0.27, "along c": 0.26}, "hole_density_of_states_mass_mₑ": 0.68, "effective_density_of_valence_states_at_300_K_per_cm3": 1.4e+19, "valence_top_at": "zone-boundary point k = (0.5, 0, 0.5)", "distance_to_the_next_valence_band_eV": 0.5}, "ground_state": {"method": "r²SCAN+rVV10", "program": "dft", "energy_above_hull_meV_per_atom": 120, "magnetic_order": "none"}, "run_times": {"this_property": ["r²SCAN+rVV10 single point with band energies (10 atoms, 32 k-points, bands at 28 k-points): 29 s on 4 vCPUs (Intel Xeon).", "r²SCAN+rVV10 single point with band energies, 5 runs (10 atoms, 32 k-points): from 21 s (bands at 152 k-points) to 45 s (bands at 320 k-points) on 16 vCPUs (Intel Xeon), summing to 2.7 min.", "BoltzTraP2, band interpolation and Boltzmann transport (10 atoms, 2 bands, 673 irreducible k-points): 11 s on 4 vCPUs (AMD EPYC).", "Together these used 46 vCPU-minutes."]}}